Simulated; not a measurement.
{"step": "SiH2N(CH3)2* → N(CH3)2* + SiH2*", "face": "tetragonal MoSi₂(112)", "about": "Part of a network of reactions for the thermal atomic layer deposition of MoSi2 on itself. The slab was cut from the crystal at rev-vdW-DF2's lattice (a = 3.215, c = 7.867 Å), and is 8.3 Å thick, with its lowest 57% of atoms held and Si outermost. In rev-vdW-DF2 it had the lowest surface energy of 19 endings of 9 low-index faces that aren't polar, each in its smallest cell, at chemical potentials midway between those of the film's equilibria with its two neighbouring solids. In rev-vdW-DF2's tests of this slab with Cl, CO and an adatom, a finer k-mesh than the energies' moved an energy of adsorption by up to 0.02 eV (1.8%), a wider cell (where the site was the same) by 0.03 eV (2.3%), and more held layers by 0.09 eV (7.4%), where the percentages are of those energies' mean size. Its outer atoms shift off their symmetric places, in patterns that lie within 0.02 eV a cell of one another. The film is taken to be this form of the crystal, though it may grow in another, or be amorphous.", "method": "Plane-wave PAW DFT in our DFT code. rev-vdW-DF2 made the structures and vibrations, from starts that learned potentials proposed, and r²SCAN+rVV10, optB88-vdW and RPBE are single points on those structures. optB88-vdW is close kin to rev-vdW-DF2, so their agreement shows little, and RPBE has no dispersion, so it binds large fragments too weakly. A star marks what is adsorbed. Each fragment is alone in its cell on a clean face, where a film that grows is crowded and rough. Energies are electronic, with no zero-point energy unless they say so. The slab is Mo24Si60, with its lowest 48 atoms held, in a cell of 1.24 nm² by 25 Å, with a dipole correction. Its k-mesh is 2×2 shifted for structures and 3×3 for energies, which are extrapolated from a Gaussian smearing of 0.2 eV. Each energy had a search for lower electronic states. rev-vdW-DF2's also tested for a magnet, and the other methods have spin only where it found one. Wavenumbers are with the slab held still, so by the reduced mass the stretch of a bond to one of its atoms is too low, by up to about half where that atom is much the lighter. Reactants and products are each at their lowest found, and apart, from runs that aren't among those timed here. Atoms count as bonded within 1.22 times the sum of their covalent radii plus 0.1 Å, and hollows of different stacking aren't told apart.", "search": "The learned potential PET-MAD began 18 scans and 40 guesses with the bonds half made, and refined the lowest, which it also tried at 24 other places. Another learned potential climbed from 32 copies of the lowest tops. DFT tried 4 of the lowest paths, and a lower one may exist. Moves between sites and conformers are taken to be faster than the step. One calculator jumped between all these structures, which is the likely cause of any warning on its trajectory's energy.", "known_errors": ["Against 15 barriers of small molecules on Ru, Rh, Ir and NiAl, derived from measurements (three are those of functionals that match molecular beams, one of them RPBE), the mean absolute error was 0.41 eV (46% of the mean size) in rev-vdW-DF2, 0.50 (55%) in r²SCAN+rVV10, 0.35 (39%) in optB88-vdW and 0.16 (18%) in RPBE. On average rev-vdW-DF2 put the 7 from the gas 0.56 eV (77%) too low, the 5 splittings on the surface 0.29 eV (31%) too low and the 3 recombinations 0.28 eV (22%) too high. In rev-vdW-DF2, 29 differences between them of over 0.2 eV (0.87 on average) were 58% off, and 86% had the right sign. So rev-vdW-DF2 missed our pass mark (0.2 eV and 25%, with differences under 50% off and 85% right in sign). RPBE met it. Trends between faces are barely tested. No measured case had a halogen, a precursor or a large ligand, or was on Mo or a silicide.", "A random 162 steps were searched again on PET-MAD alone, about three times as hard and from another seed. In rev-vdW-DF2 its top was over 0.1 eV lower (about 14% of a typical barrier) in 24, and that much higher in 11. Only 10 of the lower ones were converged saddles that lead to the products, and those were at most 0.5 eV lower.", "As a test of the program alone, VASP made r²SCAN+rVV10 single points on the same structures for 1099 steps of smaller fragments without spin. Its barriers differed from our DFT code's by a mean 0.004 eV (0.6% of their mean size), and by at most 0.03."], "outcome": "The top is a saddle that was converged on DFT's forces, with a negative curvature along its mode. DFT relaxations from its two sides gave the structures before and after it. Those could stop at 0.05 eV/Å, so either may be a shelf and no true minimum.", "top_above_the_reactants_eV": {"rev-vdW-DF2": 0.43, "r²SCAN+rVV10": 0.51, "optB88-vdW": 0.4, "RPBE": 0.33, "range": "0.18 eV, 43% of their mean size (0.11 eV without RPBE)"}, "reaction_energy_eV": {"rev-vdW-DF2": 0.13, "r²SCAN+rVV10": 0.13, "optB88-vdW": 0.08, "RPBE": -0.16, "range": "0.29 eV, 232% of their mean size (0.05 eV without RPBE)", "signs": "differ, but only by RPBE's"}, "rates": {"about": "By transition-state theory, at kT/h over the highest in free energy of the top and the two sides, with no tunnelling, diffusion or count of equivalent paths. Where two fragments meet, a constant is per site, and is to be multiplied by both coverages. The adsorbate's atoms vibrate harmonically on a rigid slab, with imaginary modes and those under 50 cm⁻¹ raised to that, which understates the entropy of what is loosely bound.", "°C": [200, 300, 400], "forward": {"rev-vdW-DF2_zero_point_change_to_the_top_eV": -0.04, "rev-vdW-DF2_prefactor_over_the_top_at_300_°C_per_s": "5.7e+12", "log10_rate_constant_per_s": {"rev-vdW-DF2": [8.5, 9.3, 9.9], "r²SCAN+rVV10": [7.7, 8.6, 9.3], "optB88-vdW": [8.9, 9.6, 10.1], "RPBE": [9.7, 10.3, 10.7], "range": [2.0, 1.7, 1.4], "range_without_RPBE": [1.2, 1.0, 0.8]}}, "backward": {"rev-vdW-DF2_zero_point_change_to_the_top_eV": 0.02, "rev-vdW-DF2_prefactor_over_the_top_at_300_°C_per_s": "1.8e+11", "log10_rate_constant_per_s": {"rev-vdW-DF2": [7.8, 8.4, 8.8], "r²SCAN+rVV10": [6.9, 7.6, 8.2], "optB88-vdW": [7.7, 8.3, 8.7], "RPBE": [5.9, 6.8, 7.4], "range": [1.9, 1.6, 1.4], "range_without_RPBE": [0.9, 0.8, 0.6]}}}, "in_rev-vdW-DF2": {"apart": {"SiH2N(CH3)2*": "N to 1 Si; Si to 1 Mo and 2 Si", "N(CH3)2*": "N to 1 Si", "SiH2*": "Si to 1 Mo and 1 Si"}, "along_the_path": {"before": {"eV_against_the_top_on_the_structures_mesh": -0.04, "parting_N5–Si10_Å": 2.0, "bonded": "N to 1 Si; Si to 2 Si"}, "top": {"eV_against_the_top_on_the_structures_mesh": 0.0, "parting_N5–Si10_Å": 2.41, "bonded": "N to 1 Si; Si to 2 Si"}, "after": {"eV_against_the_top_on_the_structures_mesh": -0.13, "parting_N5–Si10_Å": 3.41, "bonded": "N to 1 Si; Si to 2 Si"}}, "at_the_top": {"bonds_to_the_slab_Å": {"N5–Si(s)": [1.82], "Si10–Si(s)": [2.41, 2.43]}, "own_bonds_Å": {"C1–N5": 1.47, "N5–C6": 1.47, "Si10–H11": 1.5, "Si10–H12": 1.5}, "bader_charge_e": -0.45, "bader_charges_e": {"C1": 0.3, "N5": -1.39, "C6": 0.31, "Si10": 1.53}, "work_function_eV": {"clean": 4.58, "with_it": 4.12}, "largest_move_of_a_slab_atom_Å": 0.39, "wavenumbers_cm-1": "86i 91 123 139 179 220 230 262 280 298 353 425 502 662 735 835 899 1024 1073 1119 1127 1213 1384 1408 1420 1433 1436 1451 2064 2106 2898 2905 2963 2967 3013 3014", "structure_Å": "C1 0.00 0.00 2.59; H2 -0.33 0.38 3.57; H3 -0.87 -0.35 2.03; H4 0.67 -0.86 2.76; N5 0.68 1.08 1.86; C6 1.78 1.64 2.66; H7 2.29 2.43 2.10; H8 2.52 0.86 2.93; H9 1.38 2.07 3.60; Si10 -0.94 2.82 1.47; H11 -1.69 2.25 2.63; H12 0.20 3.71 1.87; Si(s) 1.06 0.78 0.10; Si(s) -1.63 1.56 -0.46; Si(s) -2.39 4.25 0.14"}}, "run_times": ["a search for a fragment's poses with the learned potential PET-MAD (96 atoms): 482 s on 16 vCPUs (AMD EPYC).", "a search for a step's saddles with the learned potential PET-MAD (96 atoms): 715 s on 16 vCPUs (AMD EPYC).", "rev-vdW-DF2 search for a saddle and its ends in our DFT code, with the learned potential PET-MAD choosing the steps, 2 runs (96 atoms): 389 to 2,302 s each on 16 vCPUs (AMD EPYC).", "rev-vdW-DF2 relaxation of a slab in our DFT code (84 atoms): 23 s on 16 vCPUs (AMD EPYC).", "rev-vdW-DF2 single point on a slab in our DFT code, with a search for lower electronic states, 3 runs (84 to 96 atoms): 16 to 610 s each on 16 vCPUs (AMD EPYC, Intel Xeon).", "r²SCAN+rVV10 single point on a slab in our DFT code, with a search for lower electronic states, 2 runs (84 to 96 atoms): 92 to 160 s each on 16 vCPUs (AMD EPYC).", "optB88-vdW single point on a slab in our DFT code, with a search for lower electronic states, 2 runs (84 to 96 atoms): 29 to 69 s each on 16 vCPUs (AMD EPYC).", "RPBE single point on a slab in our DFT code, with a search for lower electronic states, 2 runs (84 to 96 atoms): 41 to 45 s each on 16 vCPUs (AMD EPYC).", "searches for saddles and their ends with a learned potential, and not DFT (96 atoms): 37 s on one shared H100.", "rev-vdW-DF2 force constants of an adsorbate by finite differences in our DFT code, 2 runs (96 atoms): 558 to 663 s each on 16 vCPUs (AMD EPYC)."]}